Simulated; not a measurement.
{"formula": "Cs2AgYCl6", "space_group": "Fm-3m", "property": "refractive index and optical absorption", "method": {"name": "r²SCAN+rVV10 by independent particles, moved to HSE06's gap, without excitons, local fields, phonons or spin–orbit coupling", "program": "dft", "known_error": "In our tests on 54 crystals with direct gaps over 1.2 eV, it missed the refractive index measured below the gap by 3% on average, while Abbe numbers were about a quarter too high, and absorption near the edge was often only half the measured."}, "notes": ["The onsets rest on HSE06's gap, which is too narrow in such halides, and leave out excitons, which lower a real edge and so take back part of that error. In our tests on five, that gap lay from 1.5 eV under the measured edge of absorption to 0.3 above it.", "The remaining notes are on the crystal's structure and ground state.", "r²SCAN+rVV10 puts Cu's and Ag's filled d levels too high, so such a compound's gap is typically 1 to 2 eV too narrow, and can close."], "structure": {"cell": {"a": 10.626}, "sites": [["Cs", "8c", 0.25, 0.25, 0.25], ["Ag", "4a", 0, 0, 0], ["Y", "4b", 0.5, 0.5, 0.5], ["Cl", "24e", 0.2537, 0, 0]], "relaxed_in": "r²SCAN+rVV10", "starting_structure": "a calculated one from the Materials Project"}, "values": {"refractive_index_at_long_wavelengths": 1.74, "electronic_permittivity": 3.02, "refractive_index_at_589_nm": 1.76, "abbe_number": 42, "onset_of_direct_absorption_at_1_per_μm_eV": 5.71, "onset_above_band_gap_eV": 0.3, "onset_of_direct_absorption_at_10_per_μm_eV": 5.81, "direct_absorption_at_589_nm_per_μm": 0, "efficiency_of_an_ideal_solar_cell_0.5_μm_thick_by_direct_absorption_percent": 0.0}, "ground_state": {"method": "r²SCAN+rVV10", "program": "dft", "energy_above_hull_meV_per_atom": 0, "magnetic_order": "none"}, "notes_on_the_results": {"notes": ["Every transition is moved up by 1.13 eV, which makes the least direct gap 5.71 eV, as in HSE06. The band gap in HSE06 is 5.41 eV, and without phonons nothing is absorbed between the two.", "The transition across r²SCAN+rVV10's least direct gap, at L, is weak: its Kane energy 2|p|²/m is 0.51 eV, as a mean over polarisations. That is summed over the 2 transitions within about 0.03 eV of the lowest. The first transition at that point whose mean Kane energy is 1 eV or more lies 1.21 eV higher. But absorption is strong just above that gap, so the transition across the least direct gap doesn't describe the edge.", "Up to 13 eV, the mean ε₂, smoothed by 0.1 eV, has peaks of 0.74 at 6.2 eV, 1.8 at 7.0 eV, 5.2 at 7.5 eV and 3.4 at 11.0 eV."]}, "run_times": {"this_property": ["HSE06 single point with band energies (10 atoms, 16 k-points, bands at 2 k-points): 5 s on 16 vCPUs (AMD EPYC).", "r²SCAN+rVV10 single point with independent-particle optics (10 atoms, 4×4×4 k-mesh, 103 bands, k·p interpolation between the k-points): 20 s on 4 vCPUs (AMD EPYC).", "r²SCAN+rVV10 single point with independent-particle optics (10 atoms, 4×4×4 k-mesh, 1 k-point for the optics, 35 empty bands): 13 s on 4 vCPUs (AMD EPYC).", "Together these used 3.5 vCPU-minutes."]}}